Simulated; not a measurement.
{"fragment": "HI", "formula": "HI", "covered_by": "I*, 10 in the cell, or 6.3 a nm²", "face": "PtSi(011)", "about": "Part of a network of reactions for the thermal atomic layer deposition of PtSi on itself. The slab was cut from the crystal at rev-vdW-DF2's lattice (a = 5.657, b = 3.626, c = 5.967 Å), and is 8.2 Å thick, with its lowest 50% of atoms held and Si outermost. In rev-vdW-DF2 it had the lowest surface energy of 37 endings of 9 low-index faces that aren't polar, each in its smallest cell, at chemical potentials midway between those of the film's equilibria with its two neighbouring solids. In rev-vdW-DF2's tests of this slab with Cl, CO and an adatom, a finer k-mesh than the energies' moved an energy of adsorption by up to 0.02 eV (1.4%), and more held layers by 0.11 eV (9.7%), where the percentages are of those energies' mean size.", "method": "Plane-wave PAW DFT in our DFT code. rev-vdW-DF2 made the structures and vibrations, from starts that learned potentials proposed, and r²SCAN+rVV10, optB88-vdW and RPBE are single points on those structures. optB88-vdW is close kin to rev-vdW-DF2, so their agreement shows little. RPBE has no dispersion, so it binds large fragments too weakly, to the slab and to each other. A star marks what is adsorbed. Energies are electronic, with no zero-point energy unless they say so. PET-MAD ran with D3 dispersion. The slab is Pt48Si48, with its lowest 48 atoms held, in a cell of 1.58 nm² by 27.5 Å, with a dipole correction. Its k-mesh is 2×2 shifted for structures and 2×2 shifted for energies, which are extrapolated from a Gaussian smearing of 0.2 eV. Each energy had a search for lower electronic states. rev-vdW-DF2's also tested for a magnet, and the other methods have spin only where it found one. In a bond or a structure the slab's atoms are marked (s) and the layer's (l), and z is from the slab's highest atom under the layer alone. Atoms count as bonded within 1.22 times the sum of their covalent radii plus 0.1 Å, and hollows of different stacking aren't told apart. Wavenumbers are with the slab held still, so by the reduced mass the stretch of a bond to one of its atoms is too low, by up to about half where that atom is much the lighter. The layer is held still too, so the stretch of a heavy atom's bond to one of its light atoms can be several times too low. The layer's copies are spectators, and whatever the equation names is added to them. Every structure has that same count, which stay whole on the slab but are arranged anew, and its energy is taken against the layer alone, as its own search arranged it, which needn't be the lowest way. What is added can squeeze the spectators into the rest of a small cell, which can cost more than on a wide face at this coverage. Only a metal atom that is added, bare or in a complex, may bond to spectators, and not if one of its ligands is their like. Any other bond to one counts as another species, and so as another step. Whether such a layer would form, or last at a process's temperature, isn't tested here.", "the_layer_alone_in_rev-vdW-DF2": {"copies_by_their_bonds": {"I to 1 Si": 8, "I to 2 Pt and 1 Si": 2}}, "known_errors": ["Against 9 binding energies of H, O and small molecules on Ru, Rh and Ir, derived from measurements, the mean absolute error was 0.33 eV (29% of the mean size) in rev-vdW-DF2, 0.49 (43%) in r²SCAN+rVV10, 0.33 (29%) in optB88-vdW and 0.29 (25%) in RPBE. In rev-vdW-DF2, all of them were too strong. RPBE's error is mostly that of NH₃ and two alkanes, which it binds too weakly or not at all. In rev-vdW-DF2, 7 differences between them of over 0.2 eV (0.61 on average) were 25% off, and 100% had the right sign. So rev-vdW-DF2 missed our pass mark (0.2 eV and 25%, with differences under 50% off and 85% right in sign). Trends between faces are barely tested. No measured case had a halogen, a precursor or a large ligand, or was on Mo or a compound.", "That check is of clean faces. Among spectators only two values were checked, water's binding among O on Ru and CO's barrier to burning among O on Rh (with 0.44 of a layer, against the measured 0.5), and the mean absolute error was 0.18 eV (20% of the mean size) in rev-vdW-DF2, 0.33 (37%) in r²SCAN+rVV10, 0.18 (21%) in optB88-vdW and 0.27 (30%) in RPBE. These are too few for a pass.", "A lower arrangement may exist. A fragment that is no step's reactant has seldom had such a start.", "Of 161 random states and tops on covered faces, a search twice as long from another seed found one lower by over 0.1 eV for 29 (18%), by 1.12 eV at most, and only a higher one for 25. It found one for 1 of the 2 that had none.", "In 14 random cases with no spin in the narrower cells, VASP's r²SCAN+rVV10 gave the saddles' heights over their two ends within 0.008 eV of this program's on average (1.0% of their mean size), and 0.04 eV at worst."], "search": "The learned potential PET-MAD relaxed 120 starts, and then 64 changes to the lowest. Some were set aside, as it broke up (21 starts); a spectator rose out of contact with the slab (10 starts); it bonded to a spectator (6 starts). Another learned potential relaxed the lowest again. DFT relaxed 5 of the proposed structures.", "reaction": "HI(g) → HI*", "its_energy_eV": {"covered": {"rev-vdW-DF2": -0.25, "r²SCAN+rVV10": -0.28, "optB88-vdW": -0.31, "RPBE": 0.05, "range": "0.36 eV, 162% of their mean size (0.06 eV without RPBE)", "signs": "differ, but only by RPBE's"}, "clean": {"rev-vdW-DF2": -0.28, "r²SCAN+rVV10": -0.31, "optB88-vdW": -0.34, "RPBE": 0.12}}, "rise_from_the_clean_face_eV": {"rev-vdW-DF2": 0.03, "r²SCAN+rVV10": 0.03, "optB88-vdW": 0.03, "RPBE": -0.07, "range": "0.10 eV, of values near zero (0.00 eV without RPBE)", "signs": "too near zero to tell"}, "in_rev-vdW-DF2": {"bonded": "it lies clear of the slab", "bonded_on_the_clean_face": "no bond to the slab", "bonds_to_the_slab_Å": "none, and the nearest contact is 4.20 Å", "own_bonds_Å": {"I1–H2": 1.65}, "bader_charge_e": -0.03, "bader_charges_e": {"I1": -0.0, "H2": -0.03}, "work_function_eV": {"the_layer_alone": 4.95, "with_it": 5.09}, "wavenumbers_cm-1": "12 23 32 232 250 2035", "to_the_nearest_spectators_Å": ["H2–I(l) 2.71", "I1–I(l) 4.08", "I1–I(l) 4.45"], "structure_Å": "I1 0.00 0.00 4.93; H2 0.83 -0.54 3.62; I(l) 2.61 -1.62 1.89; I(l) -2.53 1.14 1.94; I(l) -1.15 -3.17 2.03"}, "doubts": ["Some of these results are doubtful; see the notes after them."], "notes_on_the_results": {"doubts": ["HI*, with the layer, moves an atom of the slab by about 0.78 Å, so it doesn't simply lie on the face as that was cut.", "In rev-vdW-DF2 3 of 5 starts of HI* on the clean face didn't stay as they were. The lowest of those became H* + I*, 1.10 eV below the given state, which may be short-lived."]}, "run_times": ["a search for a fragment's layers with the learned potential PET-MAD (116 atoms): 3,617 s on 16 vCPUs (AMD EPYC).", "anneals by molecular dynamics, and relaxations with a learned potential, and not DFT (106 atoms): 83 s on one shared H100.", "relaxations with a learned potential, and not DFT, 2 runs (106 to 108 atoms): 2 s each on one shared H100.", "rev-vdW-DF2 relaxation of a slab in our DFT code, 9 runs (106 to 108 atoms): 125 to 270 s each on 16 vCPUs (AMD EPYC, Intel Xeon).", "rev-vdW-DF2 single point on a slab in our DFT code, with a search for lower electronic states, 4 runs (106 to 108 atoms): 45 to 988 s each on 16 vCPUs (AMD EPYC, Intel Xeon).", "a search for a fragment's poses with the learned potential PET-MAD (98 atoms): 168 s on 16 vCPUs (AMD EPYC).", "a search for a fragment's poses among spectators with the learned potential PET-MAD (108 atoms): 1,269 s on 16 vCPUs (Intel Xeon).", "r²SCAN+rVV10 single point on a slab in our DFT code, with a search for lower electronic states, 2 runs (106 to 108 atoms): 173 to 259 s each on 16 vCPUs (AMD EPYC, Intel Xeon).", "optB88-vdW single point on a slab in our DFT code, with a search for lower electronic states, 2 runs (106 to 108 atoms): 47 to 50 s each on 16 vCPUs (AMD EPYC).", "RPBE single point on a slab in our DFT code, with a search for lower electronic states, 2 runs (106 to 108 atoms): 43 to 168 s each on 16 vCPUs (AMD EPYC, Intel Xeon).", "rev-vdW-DF2 force constants of an adsorbate by finite differences in our DFT code (108 atoms): 1,307 s on 16 vCPUs (Intel Xeon)."]}